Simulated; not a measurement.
{"fragment": "C2H5", "formula": "C2H5", "face": "Rh(211)", "about": "Part of a network of reactions for the thermal atomic layer deposition of Rh on itself. The slab was cut from the crystal at rev-vdW-DF2's lattice (a = 3.811 Å), and is 8.4 Å thick, with its lowest 50% of atoms held. It has (111) terraces three atoms wide, between (100) steps. In rev-vdW-DF2's tests of this slab with Cl, CO and an adatom, a finer k-mesh than the energies' moved an energy of adsorption by up to 0.02 eV (1.3%), a wider cell (where the site was the same) by 0.006 eV (0.4%), and more held layers by 0.03 eV (1.7%), where the percentages are of those energies' mean size. The clean slab has no moment in rev-vdW-DF2, but r²SCAN+rVV10 has a magnetic state that is 2 meV an atom lower, which isn't used.", "method": "Plane-wave PAW DFT. rev-vdW-DF2 made the structures and vibrations, from starts that learned potentials proposed, and r²SCAN+rVV10, optB88-vdW and RPBE are single points on those structures. optB88-vdW is close kin to rev-vdW-DF2, so their agreement shows little, and RPBE has no dispersion, so it binds large fragments too weakly. A star marks what is adsorbed. Each fragment is alone in its cell on a clean face, where a film that grows is crowded and rough. Energies are electronic, with no zero-point energy unless they say so. The slab is Rh72, with its lowest 36 atoms held, in a cell of 1.07 nm² by 25 Å, with a dipole correction. Its k-mesh is 2×2 shifted for structures and 3×3 for energies, which are extrapolated from a Gaussian smearing of 0.2 eV. Each energy had a search for lower electronic states. rev-vdW-DF2's also tested for a magnet, and the other methods have spin only where it found one. Free molecules and solids were relaxed in rev-vdW-DF2 too, in cells and meshes of their own, and each method has one cutoff for them and the slab. Atoms count as bonded within 1.22 times the sum of their covalent radii plus 0.1 Å, and hollows of different stacking aren't told apart. Wavenumbers are with the slab held still, so by the reduced mass the stretch of a bond to one of its atoms is too low, by up to about half where that atom is much the lighter.", "search": "The learned potential PET-MAD relaxed 40 starts, which were made by docking it at random sites. It then tried 16 changes to the lowest. Another learned potential relaxed 96 more starts. DFT relaxed 5 of the proposed structures.", "known_errors": ["Against 9 binding energies of H, O and small molecules on Ru, Rh and Ir, derived from measurements, the mean absolute error was 0.33 eV (29% of the mean size) in rev-vdW-DF2, 0.49 (43%) in r²SCAN+rVV10, 0.33 (29%) in optB88-vdW and 0.29 (25%) in RPBE. In rev-vdW-DF2, all of them were too strong. RPBE's error is mostly that of NH₃ and two alkanes, which it binds too weakly or not at all. In rev-vdW-DF2, 7 differences between them of over 0.2 eV (0.61 on average) were 25% off, and 100% had the right sign. So rev-vdW-DF2 missed our pass mark (0.2 eV and 25%, with differences under 50% off and 85% right in sign). Trends between faces are barely tested. No measured case had a halogen, a precursor or a large ligand, or was on Mo or a compound.", "A random 75 early fragments were searched again, about three times as hard and from another seed. In rev-vdW-DF2 that found a state over 0.1 eV lower (3% of a mean formation energy) in 6 of them, by at most 0.8 eV. The larger ones among them had had about 50 to 65 starts on PET-MAD, where later ones have 112."], "formation_energy_eV": {"reaction": "2 CH4(g) → C2H5* + 1.5 H2(g)", "rev-vdW-DF2": 0.59, "r²SCAN+rVV10": 0.56, "optB88-vdW": 0.6, "RPBE": 1.36, "range": "0.80 eV, 103% of their mean size (0.04 eV without RPBE)", "signs": "agree"}, "in_rev-vdW-DF2": {"bonded": "C to 2 Rh; H to 1 Rh", "bonds_to_the_slab_Å": {"C1–Rh(s)": [2.1, 2.31], "H3–Rh(s)": [1.9]}, "own_bonds_Å": {"C1–H2": 1.11, "C1–H3": 1.16, "C1–C4": 1.52, "C4–H5": 1.1, "C4–H6": 1.1, "C4–H7": 1.1}, "bader_charge_e": -0.13, "bader_charges_e": {"C1": -0.2, "H2": 0.04, "H3": -0.02, "C4": 0.03, "H5": 0.01, "H6": 0.0, "H7": 0.01}, "work_function_eV": {"clean": 5.15, "with_it": 4.79}, "d_band_centre_of_the_bonded_atoms_when_clean_eV": -1.6, "largest_move_of_a_slab_atom_Å": 0.07, "wavenumbers_cm-1": "67 75 165 200 232 402 522 841 939 983 1132 1185 1349 1369 1419 1425 2307 2900 2909 2975 3002", "poses_and_their_eV_above_it_on_the_structures_mesh": [["C to 2 Rh; H to 1 Rh", 0.0], ["C to 2 Rh; H to 1 Rh", 0.04], ["C to 1 Rh; H to 1 Rh", 0.07], ["C to 2 Rh; H to 1 Rh (×2); C to 1 Rh", 0.09]], "structure_Å": "C1 0.00 0.00 1.77; H2 -0.14 -0.93 2.36; H3 -1.05 0.48 1.89; C4 1.04 0.94 2.36; H5 2.03 0.46 2.40; H6 0.77 1.22 3.40; H7 1.13 1.86 1.77; Rh(s) -1.36 0.71 0.03; Rh(s) 0.68 -0.99 0.05"}, "run_times": ["a search for a fragment's poses with the learned potential PET-MAD (79 atoms): 133 s on 16 vCPUs (AMD EPYC).", "relaxations with a learned potential, and not DFT (79 atoms): 19 s on one shared H100.", "rev-vdW-DF2 relaxation of a slab, 6 runs (72 to 79 atoms): 34 to 625 s each on 16 vCPUs (AMD EPYC, Intel Xeon).", "rev-vdW-DF2 single point on a slab, with a search for lower electronic states, 3 runs (72 to 79 atoms): 25 to 519 s each on 16 vCPUs (AMD EPYC, Intel Xeon).", "r²SCAN+rVV10 single point on a slab, with a search for lower electronic states, 2 runs (72 to 79 atoms): 122 to 431 s each on 16 vCPUs (AMD EPYC, Intel Xeon).", "optB88-vdW single point on a slab, with a search for lower electronic states, 2 runs (72 to 79 atoms): 38 to 160 s each on 16 vCPUs (AMD EPYC, Intel Xeon).", "RPBE single point on a slab, with a search for lower electronic states, 2 runs (72 to 79 atoms): 29 to 41 s each on 16 vCPUs (AMD EPYC).", "rev-vdW-DF2 force constants of an adsorbate by finite differences in the DFT code, 2 runs (79 atoms): 557 to 688 s each on 16 vCPUs (Intel Xeon)."]}